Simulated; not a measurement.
{"material": "amorphous Hf₇₀Ta₁₂Zr₁₀La₈ oxide", "nominal_atomic_percent": {"Hf": 23.18, "La": 2.65, "O": 66.89, "Ta": 3.97, "Zr": 3.31}, "how_its_cells_were_made": "The learned potential PET-MAD-S 1.6 cooled 6 melts of about 101 atoms (starting temperature 4100 to 4400 K) at 90 to 96 K/ps, with its pressure corrected to DFT's, to 45% of their starting temperature, and then to 300 K in a few ps. VASP, in r²SCAN+rVV10 without spin, then relaxed each glass's atoms and volume at 0 K. Springs kept the hot anions from pairing. So fast a quench leaves more disorder than a real glass has, and the composition may really crystallise or unmix.", "cells": 6, "density": {"method": "The volume that VASP's r²SCAN+rVV10 gave after the learned potential's quench.", "known_error": "It was 4% from the measured density (root mean square) in 45 oxide glasses and dense films.", "g_per_cm3": 8.67}, "thermal_conductivity": {"method": "Calculated by the harmonic theory of Allen and Feldman, in r²SCAN+rVV10 without spin, by our plane-wave PAW DFT code. That relaxed each cell's atoms again at its volume, to 0.003 eV/Å, and found its force constants by perturbation theory, at 500 eV and Γ. They were interpolated to 4×4×4 wavevectors, with the long-ranged forces of the Born charges. A mode's diffusivity sums its couplings to the others by the heat flux, and we gave that sum's delta function a Gaussian's standard deviation of 1.1 meV, which is four spacings of the lower half of the modes. The modes have Bose–Einstein statistics, and the structure is frozen at every temperature. Anharmonicity, the long free paths of sound waves, any electrons' heat and a film's interfaces are left out.", "known_error": "It usually reads low, and it failed its check on films. For about 55 bulk oxide glasses at room temperature, it gave a median 0.8 of the measured value, and 0.65 to 1.1 for eight in ten. About a quarter of those were measured as diffusivities, which we multiplied by our own heat capacities. For 19 oxide and nitride films the median was 0.8 too, but that range was 0.5 to 1.6, and it predicted the changes between one laboratory's films no better than assuming none. In–Zn and In–Ga–Zn oxides read 0.45 to 0.75, and no oxide of Hf or Zr could be checked. Other temperatures are nearly unchecked, and the cold values can be much lower still, as Si₃N₄'s was at 100 K.", "numerical_tests": "In tests on three to fourteen oxide cells each, other k-points, a higher cutoff or HSE06 moved the value at 300 K by under 2%. Twice the atoms moved Al₂O₃'s by 2%, and SiO₂'s by −1 ± 8%. VASP's force constants, with our own sum, agreed within 3% in two cells.", "cautions": ["Some of these results are doubtful; see the notes after them."], "at_300_k_w_per_m_k": 0.824, "its_standard_error_over_the_cells": 0.01, "by_cell_at_300_k_w_per_m_k": {"1": 0.86, "2": 0.818, "3": 0.803, "4": 0.846, "5": 0.773, "6": 0.848}, "thermal_diffusivity_at_300_k_mm2_per_s": 0.331, "by_temperature_w_per_m_k": {"100 K": 0.406, "150 K": 0.559, "200 K": 0.676, "250 K": 0.762, "300 K": 0.824, "400 K": 0.902, "500 K": 0.946, "600 K": 0.972}, "notes_on_the_results": {"cautions": ["In cells 1 and 3, some interpolated modes away from Γ are imaginary, and are left out."]}}, "minimum_thermal_conductivity": {"method": "Cahill and Pohl's formula, for comparison, with the speeds of sound from Voigt's averages of VASP's r²SCAN+rVV10 elastic constants. For those a learned potential proposed how the ions follow a strain.", "known_error": "For about 75 oxides and nitrides, the value at 300 K was a median 1.0 times the measured one, and 0.7 to 1.6 for eight in ten. Such cells' Young's moduli average about a fifth under the measured ones, so the speeds are probably a tenth low.", "longitudinal_and_transverse_speeds_km_per_s": [4.69, 2.42], "at_300_k_w_per_m_k": 0.88, "at_high_temperature_w_per_m_k": 0.97}, "thermodynamics": {"method": "Our harmonic sums over the same r²SCAN+rVV10 modes of our DFT code, at constant volume.", "known_error": "They weren't checked against measurements. They leave out anharmonicity, expansion, the glass transition and the configurational entropy.", "heat_capacity_j_per_g_k": {"100 K": 0.122, "150 K": 0.181, "200 K": 0.227, "250 K": 0.262, "300 K": 0.287, "400 K": 0.32, "500 K": 0.338, "600 K": 0.349}, "vibrational_entropy_at_300_k_j_per_k_and_mole_of_atoms": 20.5, "zero_point_energy_mev_per_atom": 67.2}, "vibrations": {"method": "Our sums over the same harmonic r²SCAN+rVV10 modes and Allen–Feldman diffusivities of our DFT code, with the cells pooled. A participation ratio is 1 where all atoms share a mode's energy equally.", "known_error": "They weren't checked against measurements. In four cells of various glasses, VASP's wavenumbers agreed within about 5 cm⁻¹ (root mean square). So small a cell describes the lowest band poorly, and overstates a localised mode's participation ratio.", "columns": ["per cent of the modes", "their mean diffusivity in mm²/s", "per cent of the conductivity at 300 K", "their mean participation ratio at Γ", "per cent of the infrared intensity at Γ, by the Born charges of every cell"], "by_wavenumber_per_cm": {"0 to 50": [2.1, 0.773, 6.5, 0.19, 0.2], "50 to 100": [8.3, 0.462, 15.1, 0.23, 0.8], "100 to 150": [10.1, 0.38, 14.8, 0.27, 1.7], "150 to 200": [9.1, 0.319, 10.9, 0.33, 3.6], "200 to 250": [8.5, 0.252, 7.7, 0.35, 6.2], "250 to 300": [6.8, 0.257, 6.0, 0.36, 10.5], "300 to 350": [6.8, 0.294, 6.5, 0.34, 15.0], "350 to 400": [6.7, 0.313, 6.4, 0.34, 15.5], "400 to 450": [6.9, 0.309, 6.0, 0.33, 11.1], "450 to 500": [6.9, 0.304, 5.5, 0.33, 11.1], "500 to 550": [6.2, 0.289, 4.3, 0.3, 6.9], "550 to 600": [5.4, 0.292, 3.5, 0.29, 5.6], "600 to 650": [4.6, 0.291, 2.7, 0.27, 4.8], "650 to 700": [3.3, 0.278, 1.6, 0.28, 2.4], "700 to 750": [3.3, 0.275, 1.4, 0.25, 1.6], "750 to 800": [2.8, 0.196, 0.8, 0.18, 1.6], "800 to 850": [1.6, 0.105, 0.2, 0.1, 0.8], "850 to 900": [0.7, 0.044, 0.0, 0.04, 0.6]}}, "dielectric_response": {"method": "Perturbation theory in r²SCAN+rVV10 by our DFT code, on a shifted 2×2×2 mesh, with the ions' part from the harmonic modes at Γ. One soft mode can dominate that part in a cell, so these are medians over every cell.", "known_error": "These weren't themselves checked against measurements. In 356 oxide cells both constants were a median 2% above those of a method in VASP, whose static constant erred by about 25% against measured oxides. That one was 1.6 to 1.8 times too high for five of nine films with much La or Zr, and only 0.4 to 0.6 of the four highest measured constants, those of Nb₂O₅, SrTa₂O₆, LaLuO₃ and a bismuth borate.", "electronic_dielectric_constant": 4.45, "static_dielectric_constant": 21.1, "mean_born_charges_e": {"Hf": 5.02, "La": 4.38, "O": -2.51, "Ta": 5.78, "Zr": 5.07}}, "run_times": ["r²SCAN+rVV10 relaxation, perturbation theory with a field and Allen–Feldman sums in our DFT code, 6 runs (100 to 102 atoms): 742 to 895 s each on 16 vCPUs (AMD EPYC)."]}